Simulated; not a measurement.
{"film": "amorphous In–Ga oxide (In:Ga = 2:1)", "defect": "an oxygen vacancy", "method": "Plane-wave PAW DFT in VASP 6.6.1, with the potentials In_d, Ga_d_GW, Zn, O and H, at 450 eV, in a periodic amorphous cell of about 72 metal atoms, made self-consistent at the one k-point (¼, ¼, ¼). Each run begins with a rough one in PBEsol, which in a charged cell gives a BRMIX warning, as it starts from neutral atoms. Every run is a single point at a structure that r²SCAN relaxed in our DFT code, in a cell that a learned potential had quenched. A defect's structure is a minimum from a search about one site. It needn't be the lowest there, nor its charge the stable one. The cell has one defect for about 100 O, and a uniform background cancels any charge. Its O are matched to the perfect film's by the least movement, which also names any vacant site, and a distance from the defect is from the nearest of that site and its H. r²SCAN and LAK are meta-GGAs, and HSE06 is a screened hybrid. A shift is a core electron's binding energy, as XPS sees it, less its element's mean in the perfect cell. An initial-state shift has no hole, and is that of the depth of r²SCAN's 1s level, for the metals too. A shift with the hole comes from the cost in total energy of taking an electron from one atom's O 1s, In 3d, Ga 2p or Zn 2p shell and out of the cell, while the valence electrons relax, without spin, and the atoms and the other core electrons are held. That cost less the 1s level's depth is set against its mean over eight O, or two atoms of that metal, drawn at random from the perfect cell, and the difference is added to the initial-state shift. A defect's cell is aligned with the perfect one on the levels of the half of the atoms that lie furthest from the defect. The atoms described are any hydroxyl's O, the nearest metal to any H on metal and, where electrons are trapped, the nearby metal or pair of metals whose spheres gain most s electrons in r²SCAN. Beside an H, those must also match the metals that hold the electrons in our DFT code. If that leaves no O or no metal, the most changed one is added, which is that within 4 Å whose 1s level the defect moves most, up or down. In, Ga and Zn count as bonded to O within 2.65, 2.35 and 2.5 Å, and to H within 2.45, 2.2 and 2.25, and H to O within 1.3.", "film's_making": "The film is modelled by 8 cubic, periodic and stoichiometric cells of 180 atoms, with no surface and no hydrogen of their own. A learned potential cooled each from a melt, at 10 K/ps from 1,900 to 700 K, at no pressure. r²SCAN relaxed the cells to zero pressure, though a cube keeps a shear stress of about 1 GPa, and aged them: it put a vacancy (neutral, and +2) or a proton at each O, or a hydride beside each metal atom, relaxed, undid that and relaxed again, and kept any form that was over 0.04 eV lower with no O–O or metal–metal bond. A wider search can still find lower ones. A sputtered or ALD film isn't made so, and its structure may differ.", "known_errors": "An initial-state shift can have the wrong sign beside a defect: in our first 450 or so defects, r²SCAN's hole added 0.4 to 1.0 eV at a hydroxyl, and took 0.3 to 1.0 eV from a metal with trapped electrons, 0.2 ± 0.1 from a hydride's metal and 0.1 ± 0.2 from an O beside a vacancy. Beside a charged defect that was alone, with no free carriers, the shifts would be roughly 0.2 eV higher for each positive charge and lower for each negative one, which can be 100% of them, and that isn't added. The few drawn atoms leave the zero of the shifts with a hole unsure by about 0.04 eV, or 8% of a shift of 0.5 eV. In five defects' cells, a cutoff of 600 eV or four k-points moved r²SCAN's shifts by at most 0.01 eV, or 2% of their mean size. Between gases, such shifts were within about 5% of those of PySCF with all electrons, though each metal had only two or three gases. No larger cell was tried, and no second code has repeated a film.", "lab_check": "Against hydroxyls' measured O 1s shifts in eight crystalline hydroxides and oxyhydroxides, r²SCAN's were 14% (0.16 eV) off on average, mostly too small, which passes our bar of 25%. LAK's and HSE06's were 12% off. In amorphous InGaZnO₄, ZnGa₂O₄ and ZnAl₂O₄, seven separations of O 1s from a metal's line, less the same in that metal's own oxide, were 92% (0.23 eV) off in r²SCAN, which misses that bar, though the sources themselves scatter by 0.1 to 0.3 eV. The shifts of metal–metal bonds in GaSe and InSe had the right sign and were 33% too small, but are too few for a test. No shift at a vacancy or a hydride was checked.", "series": "XPS shifts: oxygen vacancies in amorphous In–Ga oxide (In:Ga = 2:1)", "cell": {"name": "cell 3, site 81, from a later search", "atoms_with_no_defect": "In48 Ga24 O108", "side_Å": 13.19, "film's_density_g/cm³": 6.44}, "charge": "+2", "metals_about_the_vacant_site_in_the_perfect_film": "In3", "atoms_within_4_Å_of_the_defect_or_described_below,_by_their_numbers_in_this_cell,_xyz_in_Å": "the vacant site: 0.00 0.00 0.00; O 150: -1.21 -0.95 -0.11; O 163: 1.25 0.15 0.99; In 15: -0.01 -0.38 -1.74; In 5: -0.21 -1.28 1.69; O 104: 1.09 1.52 -1.68; In 28: 0.95 2.29 0.58; O 90: 1.99 -1.11 -1.79; O 166: 0.71 -3.11 0.66; In 41: -3.25 -0.71 0.14; Ga 71: 3.13 0.06 1.15; O 103: -0.69 3.20 -0.63; O 85: -3.14 1.24 -0.71; O 164: -1.28 0.42 -3.24; O 159: -1.01 -0.15 3.36; O 167: -0.69 -2.11 -2.79; O 94: 3.03 1.98 0.32; In 26: 3.22 0.95 -1.63; Ga 52: -2.48 2.81 -0.07; In 2: 2.40 -2.84 -0.65; Ga 50: 0.19 2.96 -2.41; O 108: -2.39 2.44 1.73; O 174: 0.87 2.70 2.60", "about_this_form": ["The film doesn't go back once this defect is undone, so its changes include a lasting rearrangement."], "atoms": [{"line": "O 1s of atom 104", "is": "the most changed O within 4 Å", "neighbours_(and_how_many_O_each_metal_has)": "Ga at 1.85 Å (4 O), In at 2.19 Å (5 O), In at 2.20 Å (6 O), In at 2.39 Å (6 O)", "from_the_defect_Å": 2.52, "in_the_perfect_film": "Ga at 1.79 Å (4 O), In at 2.10 Å (6 O), In at 2.13 Å (6 O)", "moved_from_there_Å": 0.68, "initial-state_shift_in_r²SCAN_eV": 0.55, "of_which_the_change_from_the_perfect_film_eV": 0.67, "shift_with_the_hole_eV": {"r²SCAN": 0.62, "LAK": 0.64, "HSE06": 0.65}}, {"line": "In 3d of atom 5", "is": "the most changed metal within 4 Å", "neighbours": "O at 2.08, 2.14, 2.17, 2.17, 2.24 and 2.29 Å; nearest metal Ga at 3.23 Å", "from_the_defect_Å": 2.13, "in_the_perfect_film": "O at 2.12, 2.16, 2.28, 2.28, 2.31 and 2.32 Å; nearest metal Ga at 3.40 Å", "moved_from_there_Å": 0.51, "initial-state_shift_in_r²SCAN_eV": -0.48, "of_which_the_change_from_the_perfect_film_eV": -0.74, "shift_with_the_hole_eV": {"r²SCAN": -0.47, "LAK": -0.47, "HSE06": -0.48}}], "other_atoms_within_4_Å": {"columns": "the atom (and its neighbours), its distance from the defect in Å, its initial-state shift in r²SCAN, and the change in that from the perfect film, in eV", "rows": ["O 150 (In3) 1.54 -0.17 0.46", "O 163 (In2Ga) 1.61 -0.13 0.36", "In 15 (5 O, was 6 O) 1.78 -0.18 0.21", "In 28 (6 O, was 5 O) 2.54 0.14 -0.18", "O 90 (In4) 2.90 0.14 0.03", "O 166 (In3Ga) 3.25 0.20 -0.32", "In 41 (5 O, was 6 O) 3.33 0.23 0.03", "Ga 71 (5 O, was 4 O) 3.33 0.07 0.04", "O 103 (InGa3) 3.34 1.01 -0.18", "O 85 (In2Ga) 3.45 -0.38 -0.10", "O 164 (In2Ga) 3.51 -0.69 -0.01", "O 159 (In3) 3.51 -0.39 -0.03", "O 167 (In3Ga) 3.57 -0.42 0.07", "O 94 (In2Ga2) 3.63 0.34 -0.04", "In 26 (6 O) 3.73 0.53 0.55", "Ga 52 (4 O) 3.74 -0.15 -0.15", "In 2 (6 O) 3.78 -0.12 -0.38", "Ga 50 (4 O) 3.82 0.66 0.31", "O 108 (InGa2) 3.83 -0.26 -0.13", "O 174 (In3) 3.85 -0.33 -0.29"]}, "initial-state_shifts_in_r²SCAN_of_the_cell's_107_O": {"mean_change_from_the_perfect_film_of_the_13_within_4_Å_eV": 0.04, "greatest_eV": {"here": 1.01, "at_the_same_sites_in_the_perfect_film": 1.18}, "number_over_+0.8_eV": {"here": 5, "at_the_same_sites_in_the_perfect_film": 4}}, "rough_addition_to_the_shifts_beside_the_defect_if_it_were_alone,_with_no_background_or_free_carriers,_as_a_point_charge_in_the_film's_calculated_static_permittivity_eV": 0.34, "mean_seconds_for_one_hole_on_16_vCPUs,_with_the_last_two_starting_from_r²SCAN's_orbitals": {"the start in PBEsol": 294, "r²SCAN": 461, "LAK": 668, "HSE06": 2804}, "run_times": ["r²SCAN ground state, with core levels and field gradients, in VASP, 2 runs (179 to 180 atoms): 626 to 1,109 s each on 16 vCPUs (AMD EPYC, Intel Xeon).", "single points with a core hole in r²SCAN, then LAK, then HSE06, in VASP, 2 runs (179 atoms): 4,098 to 4,360 s each on 16 vCPUs (AMD EPYC).", "LAK ground state, with core levels and field gradients, in VASP (179 atoms): 1,012 s on 16 vCPUs (AMD EPYC).", "HSE06 ground state, with core levels and field gradients, in VASP (179 atoms): 2,223 s on 16 vCPUs (AMD EPYC)."]}